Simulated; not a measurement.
{"formula": "CuSCN", "space_group": "R3m", "property": "point defect", "of": {"defect": "Cr on Cu's site"}, "method": {"name": "r²SCAN supercell at one k-point, searched from several starting structures in PBEsol, corrected for its size, and set against HSE06's band edges", "program": "VASP 6.6.1, with our DFT code for the band edges and the permittivity, and pydefect 0.10.1 for the correction", "known_error": "Twenty-nine levels of Ti to Cu, nearly all in tetrahedral semiconductors, were 0.2 eV from measured ones on average, but both in gaps of over 3.5 eV were 0.8 too high; formation energies were 0.5 eV off for Schottky and Frenkel pairs, nearly all in halides, and a like calculation of neutral oxygen vacancies was 0.8 eV off."}, "notes": ["Charges from +3 to −3 were calculated, in a supercell of 48 atoms whose images lie 9.6 Å apart. There, at one mean-value k-point, away from Γ, VASP relaxed 42 defect structures with PBEsol, and then, with r²SCAN, the best at each charge that the defect held. A relaxation stops, often at its first step in the second functional, once it is predicted to gain under 4 meV more in the first or 8 meV in the second, and that gain is counted. One that runs out of steps may have up to 50 meV left. The size correction (after Kumagai and Oba) uses a static permittivity of 4.8 to 6.4 by axis.", "Only the nearest neighbours are listed, so longer bonds may be left out.", "The remaining notes are on the crystal's structure and ground state.", "r²SCAN puts Cu's and Ag's filled d levels too high, so such a compound's gap is typically 0.6 to 1.1 eV too narrow, and can close."], "caution": "Some of these results are doubtful; see the notes after them.", "structure": {"cell": {"a": 3.788, "c": 16.377}, "sites": [["Cu", "3a", 0, 0, 0], ["C", "3a", 0, 0, 0.1862], ["N", "3a", 0, 0, 0.115], ["S", "3a", 0, 0, 0.2876]], "relaxed_in": "r²SCAN", "starting_structure": "a calculated one from the Materials Project"}, "values": {"stable_charges": null, "transition_levels": null, "formation_energy_with_fermi_level_at_valence_band_top_eV": null, "formation_energy_with_fermi_level_in_mid_gap_eV": null}, "ground_state": {"method": "r²SCAN", "program": "our DFT code", "energy_above_hull_meV_per_atom": 286, "magnetic_order": "none"}, "notes_on_the_results": {"notes": ["The band edges are HSE06's, by our DFT code, 3.4 eV apart. Aligned by the mean electrostatic potential, HSE06's valence-band top lies 0.64 eV below r²SCAN's, and its conduction-band bottom 0.37 eV above r²SCAN's, whose gap is 2.41 eV with the supercell's settings. Unless it is said below, a deep level stays put while those edges move, so its depth changes by that edge's shift.", "The defect's levels aren't settled, since at a charge of −2 the whole cell rearranged. Started from the same rearrangement, the perfect supercell gains nothing that matters in PBEsol, so the rearrangement is the defect's own, and reaches too far for this cell.", "The study goes on without counting those runs of the defect, so none of the numbers below is settled. As the Fermi level rises through the gap, the defect's charge goes from +1 to 0, then −1, then −2, then −3. (+1/0) lies 0.47 eV above the valence-band top and 2.95 eV below the conduction-band bottom. (0/−1) lies 1.14 eV above the valence-band top and 2.28 eV below the conduction-band bottom. (−1/−2) isn't settled: it comes out 3.04 eV above the valence-band top and 0.38 eV below the conduction-band bottom, but would move towards the trapped hole's level by as much as that one is too deep. The crossing (−1/−3) doesn't depend on that, and lies 3.15 eV above the valence-band top. (−2/−3) lies 3.26 eV above the valence-band top and 0.16 eV below the conduction-band bottom: its hole traps itself on a single Cr (one with 2 C and 1 Cu neighbours). That comes from the closed shell's own orbital, counted from the band edge, which avoids the self-interaction that spreads such a carrier. This level moves with that edge, so HSE06's shift is no part of its depth.", "At a charge of +1, with four unpaired electrons and 89% of the atoms' spin on one Cr, it has 1 N at 1.99 Å and 3 S at 2.39 to 2.44 Å, where Cu had 1 N at 1.88 Å and 3 S at 2.31 Å. At a charge of 0, with five unpaired electrons and 88% of the atoms' spin on one Cr, it has 1 N at 1.97 Å and 3 S at 2.45 Å, where Cu had 1 N at 1.88 Å and 3 S at 2.31 Å. At a charge of −1, with four unpaired electrons and 90% of the atoms' spin on one Cr, it has 1 C at 2.06 Å, 1 N at 2.09 Å and 1 S at 2.25 Å, where Cu had 1 N at 1.88 Å and 3 S at 2.31 Å (of which 2 S are now 2.57 Å away), and lies 0.7 Å off the site, and one C atom has moved 1.1 Å off its site. At a charge of −3, it has 2 C at 1.88 Å, 3 S at 2.20 to 2.36 Å and 1 Cu at 2.51 Å, where Cu had 1 N at 1.88 Å and 3 S at 2.31 Å (of which 1 N is now 3.43 Å away), and lies 1.5 Å off the site, and one Cu atom has moved 2.1 Å towards the defect's site. At a charge of −2 the defect has the trapped hole. 74% of its orbital is on one Cr. The Cr's 2 bonds to C, of 1.88 Å, lengthen by between 0.04 and 0.08 Å, and its bond to Cu, of 2.51 Å, shortens by 0.02 Å.", "Formation energy, not settled: 1.73 eV with the Fermi level in mid-gap (1.83 eV at the valence-band top and −0.53 eV at the conduction-band bottom), with chemical potentials, counted from the elements at 0 K, of −2.19 eV for Cr and −0.16 eV for Cu, in equilibrium with solid CuS from our own calculations, solid Cu₃S₂ (structure by analogy) and solid CuCr₂S₄ from the Materials Project. By these energies the crystal can't form from N₂ at 1000 K and 1 bar (−1.03 eV for N), so, of the growths that its competing phases allow, the one that needs the least of that gas is taken, whether or not it is the best. Where the energy is below zero, the defect would form until it had moved the Fermi level. These energies put the crystal 282 meV per atom above its competing phases of other formulas, so it is taken as level with them, which narrows the chemical potentials' range or fixes them.", "At a charge of 0 the defect can capture an electron from the conduction-band bottom, which frees 2.28 eV. Its luminescence isn't settled, since its levels aren't, so these numbers are only for information. The atoms then move, by 10.1 amu^½ Å in mass-weighted distance, and give 2.19 eV to phonons, so the emission peaks at 0.09 eV. By the forces that set off that motion, the phonons' mean energy is 20 meV, and so the Huang–Rhys factor is 112. That makes the band 0.49 eV wide at half its height in the cold, and 0.81 eV at 300 K. The two states' parabolas cross 0.00 eV up, which is the classical barrier to capture without light. Any error in HSE06's gap passes into these energies.", "At a charge of −2 and −3 at least one starting structure didn't settle, or rearranged the whole cell, and is left out. Where Cr has a partly filled d or f shell, its levels are less sure, since r²SCAN misplaces such a shell.", "These further numbers aren't settled. Another state at a charge of −2 isn't counted, since the whole cell rearranged. If it is counted, then by r²SCAN's own states, at +3, +2, +1, 0, −1, −2 and −3, without the trapped one, (−1/−2) lies 0.88 eV below the conduction-band bottom."]}, "run_times": {"this_property": ["Our DFT code, r²SCAN single point (4 atoms, 196 k-points): 5 s on 4 vCPUs (Intel Xeon Platinum 8259CL).", "Our DFT code, HSE06 single point with band energies (4 atoms, 196 k-points, bands at 1 k-point): 9 s on 16 vCPUs (AMD EPYC).", "Our DFT code, r²SCAN single point with band energies (4 atoms, 320 k-points, bands at 4 k-points): 3 s on 4 vCPUs (Intel Xeon 6975P-C).", "Our DFT code, r²SCAN DFPT Γ-point phonons, permittivity and Born charges with their ground state (4 atoms, 196 k-points, further k-points of its own for the field's response): 38 s on 4 vCPUs (Intel Xeon Platinum 8259CL).", "pydefect, finite-size charge corrections, 60 runs: 2 to 6 s each on 4 vCPUs, summing to 2.8 min.", "Its runs, timed or not, include those on the perfect crystal, and any on an element, but not those behind its hull of competing phases."]}}